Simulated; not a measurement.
{"formula": "Zr3Ir2CuZn2Al", "space_group": "Amm2", "property": "electric field gradients and quadrupole couplings", "method": {"name": "r²SCAN", "program": "dft", "known_error": "These runs use's own PAW data, which differ from the ground state's."}, "notes": ["The gradients are for atoms at rest. Vzz is the tensor's principal value of largest size. A coupling is the size of eQVzz/h, for the isotope's tabulated quadrupole moment Q (Stone, IAEA, INDC(NDS)-0833, 2021). A site's number counts its element's sites in the structure's order.", "Spin–orbit coupling is left out, which can move the gradients at and beside Ir. In our tests it moved some heavy elements' by next to nothing, and Bi's in Bi₂Se₃ by over half."], "caution": "Some of these results are doubtful; see the notes after them.", "values": {"sites": {"Zr1": {"Vzz_1e21_V_per_m2": 6.69, "asymmetry": 0.09, "isotope": "91Zr", "quadrupole_coupling_size_MHz": 28.5, "highest_NQR_line_MHz": 8.53}, "Zr2": {"Vzz_1e21_V_per_m2": 7.18, "asymmetry": 0.07, "isotope": "91Zr", "quadrupole_coupling_size_MHz": 30.6, "highest_NQR_line_MHz": 9.16}, "Ir": {"Vzz_1e21_V_per_m2": 38.0, "asymmetry": 0.13, "Vzz_axis": "along a", "isotope": "191Ir", "quadrupole_coupling_size_MHz": 749, "highest_NQR_line_MHz": 376}, "Cu": {"Vzz_1e21_V_per_m2": 3.31, "asymmetry": 0.4, "isotope": "63Cu", "quadrupole_coupling_size_MHz": 17.6, "highest_NQR_line_MHz": 9.04}, "Zn": {"Vzz_1e21_V_per_m2": 2.54, "asymmetry": 0.66, "isotope": "67Zn", "quadrupole_coupling_size_MHz": 7.49, "highest_NQR_line_MHz": 2.1}, "Al": {"Vzz_1e21_V_per_m2": 1.34, "asymmetry": 0.87, "isotope": "27Al", "quadrupole_coupling_size_MHz": 4.76, "highest_NQR_line_MHz": 1.28}}}, "structure": {"cell": {"a": 3.371, "b": 12.495, "c": 7.178}, "sites": [["Zr", "2a", 0, 0, 0], ["Zr", "4d", 0, 0.2055, 0.4], ["Ir", "4e", 0.5, 0.1635, 0.1047], ["Cu", "2a", 0, 0, 0.5996], ["Zn", "4e", 0.5, 0.1286, 0.7267], ["Al", "2b", 0.5, 0, 0.3477]], "relaxed_in": "r²SCAN", "starting_structure": "a calculated one from the Open Quantum Materials Database"}, "ground_state": {"method": "r²SCAN", "program": "dft", "energy_above_hull_meV_per_atom": 17, "magnetic_order": "none"}, "notes_on_the_results": {"notes": ["By Löwdin's projections in the DFT code, Ir's d orbitals hold 8.08 electrons, and dxy + dx²−y² − (dxz + dyz)/2 − dz² is +0.05, with z along the axis of Vzz. These counts move charge from anions to cations, so they compare only between sites with like neighbours, and to about 0.03 electron. A positive imbalance makes Vzz more positive, but uneven p orbitals, which aren't counted, often outweigh it.", "The gradient at Ir is less sure than the known error says.", "At Zr1, Zr2, Cu, Zn and Al, a coarser mesh of k-points may change the gradient by up to a quarter, or by 0.04 × 10²¹ V/m² where it is small.", "Where the asymmetry is near 1, Vzz's sign and axis say little."]}, "run_times": {"this_property": ["r²SCAN single point with electric field gradients (9 atoms, 2,688 k-points): 2.3 min on 4 vCPUs (Intel Xeon).", "r²SCAN single point with electric field gradients on a coarser k-mesh as a check (9 atoms, 1,344 k-points): 2.2 min on 4 vCPUs (Intel Xeon).", "r²SCAN single point (9 atoms, 600 k-points): 59 s on 4 vCPUs (AMD EPYC).", "Together these used 22 vCPU-minutes."]}}